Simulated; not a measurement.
{"formula": "Zn2Ga", "space_group": "Cmcm", "property": "plasma frequency and Fermi velocity", "method": {"name": "r²SCAN", "program": "The DFT code and BoltzTraP2 26.3.1", "known_error": "In our tests on 28 metals, its plasma frequencies missed the measured ones by 13% in the median and were mostly too high, most of all in the magnets Fe and FeSn, at 1.7 and 2.6 times the measured."}, "notes": ["BoltzTraP2 interpolated the bands from 6903 irreducible k-points. The sums over the Fermi surface are at 300 K, without spin–orbit coupling. The plasma frequency is Drude's, unscreened. All electrons are taken to have one mean free path λ, which isn't calculated. Correlations that make electrons heavier are left out."], "caution": "The crystal's structure or ground state is in some doubt; see the notes after the results.", "structure": {"cell": {"a": 2.819, "b": 13.288, "c": 5.052}, "sites": [["Zn", "4c", 0, 0.0459, 0.25], ["Zn", "4c", 0, 0.3839, 0.25], ["Ga", "4c", 0, 0.7154, 0.25]], "relaxed_in": "r²SCAN", "starting_structure": "a calculated one from the Alexandria database"}, "values": {"plasma_frequency_eV": 9.96, "rms_fermi_velocity_1e5_m_per_s": 14.9, "resistivity_times_mean_free_path_1e-16_ohm_m2": 7.66, "lowest_plasma_frequency_eV": 7.74, "highest_plasma_frequency_eV": 11.01, "resistivity_times_mean_free_path_along_best_axis_1e-16_ohm_m2": 6.19, "resistivity_times_mean_free_path_along_worst_axis_1e-16_ohm_m2": 11.5}, "ground_state": {"method": "r²SCAN", "program": "dft", "energy_above_hull_meV_per_atom": 95, "magnetic_order": "none"}, "notes_on_the_results": {"notes": ["The plasma frequency is 11.01 eV along a, 10.78 along c and 7.74 along b, with a root mean square of 9.96. On their own k-mesh, these sums have 0.27 states per eV and atom at the Fermi level.", "The resistivity times λ is 6.19 × 10⁻¹⁶ Ω m² along a, 6.98 along c and 11.5 along b, with a harmonic mean of 7.66.", "The remaining notes are on the crystal's structure and ground state.", "Another structure of this formula, one from Alexandria in space group P-3m1, lies 29 meV per atom below the crystal."]}, "run_times": {"this_property": ["r²SCAN single point with band energies, 5 runs (6 atoms, 450 k-points): from 12 s to 27 s (both of those: bands at 320 k-points) on 4 vCPUs, summing to 93 s.", "r²SCAN single point with band energies, 10 runs (6 atoms, 450 k-points): from 6 s to 19 s (both of those: bands at 1,151 k-points) on 16 vCPUs, summing to 92 s.", "BoltzTraP2, band interpolation and Boltzmann transport, 4 runs (6 atoms): from 10 s (5 bands, 156 irreducible k-points) to 41 s (6 bands, 2,529 irreducible k-points) on 4 vCPUs (Intel Xeon), summing to 77 s.", "BoltzTraP2, band interpolation and Boltzmann transport (6 atoms, 6 bands, 6,903 irreducible k-points): 2.4 min on 32 vCPUs (Intel Xeon).", "Together these used 1.9 vCPU-hours."]}}